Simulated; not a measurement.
{"formula": "Fe2Rh6B", "space_group": "Fm-3m", "property": "magnetic ground state among collinear orders", "method": {"name": "r²SCAN", "program": "dft", "known_error": "On metals of V to Ni other than oxides and halides in our tests, it told rightly whether a magnet has a net moment or is an antiferromagnet in 82 of 96, made strong magnets' net moments 14% too large on average, and gave moments to 13 of 22 that have no magnetic order. Its competing phases and elements may have used any of our builds. Put on one zero, their energies agreed within 0.13 meV per atom in nine of ten, but about one magnetic run in fifty ended in another state."}, "notes": ["The moments are spins alone, and a site's is that within a sphere whose radius is about 0.4 of its atom's shortest bond.", "The polarisation is averaged over about 0.1 eV.", "Moments that are too large can reverse the polarisation's sign, as they do in iron.", "r²SCAN puts the magnetic metals Cr, Fe and Co too low in energy beside many of their compounds, so one that has been made can seem unstable, most of all where that element is among its competing phases.", "In our tests r²SCAN made most magnetic metals' net moments too large, a few by over half. A weak moment can be several times too large, and even a large one may not be real."], "caution": "Some of these results are doubtful; see the notes after them.", "structure": {"cell": {"a": 7.784}, "sites": [["Fe", "8c", 0.25, 0.25, 0.25], ["Rh", "24e", 0.2586, 0, 0], ["B", "4a", 0, 0, 0]], "relaxed_in": "r²SCAN", "starting_structure": "a calculated one from the Alexandria database"}, "values": {"magnetic_order": "ferromagnetic", "kind_of_order_is_decided_in_this_method": true, "net_moment_μB_per_formula_unit": 9.14, "magnetisation_T": 0.9, "site_moments_μB": {"Fe": 3.56, "Rh": 0.36}, "spin_polarisation_at_fermi_level_percent": 32, "list_of_orders": [{"order": "parallel spins", "energy_meV_per_magnetic_atom": 0}, {"order": "spins opposed in 1/3 of the Fe–Fe pairs at 3.89 Å", "energy_meV_per_magnetic_atom": 40}, {"order": "spins opposed in 1/6 of the Fe–Fe pairs at 3.89 Å", "energy_meV_per_magnetic_atom": 51}, {"order": "spins opposed in 2/3 of the Fe–Fe pairs at 3.89 Å", "energy_meV_per_magnetic_atom": 61}, {"order": "spins opposed in all of the Fe–Fe pairs at 3.89 Å", "energy_meV_per_magnetic_atom": 181}]}, "ground_state": {"method": "r²SCAN", "program": "dft", "energy_above_hull_meV_per_atom": 30}, "notes_on_the_results": {"notes": ["By their coarse meshes of k-points, the list's energies can be several meV off.", "This is the lowest state found from nine collinear starts. The list's distances and energies, per Fe, are from rougher runs with fewer k-points, on the structure relaxed from parallel spins. With the two compared states relaxed and with the full k-points, the best other state lies 47 meV per Fe higher. The list leaves out further states, from +81 up."]}}